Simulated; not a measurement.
{"material": "amorphous C₃₉B₃₇N₂₄ at 2.550 g/cm³", "family": "covalent amorphous films", "design": {"base": "C", "second": "B", "second_percent": 37, "third": "N", "third_percent": 24, "fourth": null, "fourth_percent": 0, "packing": 75}, "nominal_atomic_percent": {"B": 37.0, "C": 39.0, "N": 24.0}, "method": "One cell of this glass, which learned potentials quenched from the melt and DFT then relaxed. One cell's values scatter about the glass's. Springs hindered gas molecules from forming while it was hot, and where there is Si they also hinder any O from bonding to C or H. The density is an input. So fast a quench leaves far more dangling bonds than a real film has, and the composition may really crystallise or unmix. VASP then calculated the cells in r²SCAN+rVV10 at one k-point, without spin. A cell counts as relaxed if no force is over 0.15 eV/Å. A learned potential proposes how the ions follow a strain or a field, and directions in which it slides are pinned. That can leave one cell's modulus a fifth too high. The moduli are Voigt's averages, an upper bound. Neighbours are counted within 0.4 Å of the sum of their covalent radii but not across four-membered rings, and their means are over the atoms other than hydrogen. The mean bond length averages each kind of bond's median, and leaves out bonds to hydrogen. The formation energy is from the elements' crystals and molecules, whose runs had their own cutoff and k-meshes, with no correction. The electrons' responses are plain r²SCAN's. The spectrum is of independent electrons on a finer mesh, with the empty bands raised by HSE06's shift. The index is at 633 nm, from ε∞ in a finite field, with that spectrum's dispersion. A defect's absorption can pull a cell's index below √ε∞.", "check_against_measurements": {"summary": "Against measurements on deposited films, at their measured densities, this method's mean error, and its root-mean-square error in a change, were: Young's modulus 15% high and 31% (9 cases, and 4 with no value); index 31% high and 76% (10 cases, and 7 with no value); dielectric constant κ 4% low and 23% (13 cases, and 1 with no value). Over amorphous materials of all sorts, they were 1% high and 2% for 50 bond lengths, and 1% high and 13% for 53 coordination numbers. The index did no better than predicting no change. No formation energy or thermal conductivity was compared.", "properties": {"Young's modulus": {"bar": "missed, with an error in a change of 31%, against a bar of 22% and 143% for predicting no change", "least_change_taken_as_resolved": "37%"}, "dielectric constant κ": {"bar": "missed, with an error in a change of 23%, against a bar of 15% and 40% for predicting no change", "least_change_taken_as_resolved": "27%"}, "mean bond length": {"bar": "missed, with an error in a change of 2.7% among films, against a bar of 2% and 22% for predicting no change", "least_change_taken_as_resolved": "4%"}, "mean coordination number": {"bar": "missed, with an error in a change of 13% (15% among films), against a bar of 10% and 69% for predicting no change", "least_change_taken_as_resolved": "17%"}}, "failed": {"refractive index": "an error in a change of 76%, against a bar of 3.5% and 18% for predicting no change"}}, "atoms_in_the_cell": {"B": 38, "C": 40, "N": 24}, "density_g_per_cm3": 2.55, "youngs_modulus_gpa": 330.589, "mean_coordination": 3.353, "mean_bond_length_angstrom": 1.515, "formation_energy_ev_per_atom": -0.153, "pressure_gpa": 3.607, "bulk_modulus_gpa": 211.458, "shear_modulus_gpa": 133.363, "failures": [], "structure_from_the_learned_potential": {"cubic_cell_side_angstrom": 9.28, "positions_angstrom": {"B": [[1.797, 3.915, 7.85], [5.489, 8.629, 6.219], [4.036, 5.462, 4.067], [8.991, 5.155, 8.513], [4.592, 5.133, 1.818], [0.405, 6.324, 4.045], [0.843, 3.979, 3.32], [7.598, 2.76, 1.308], [7.485, 4.303, 6.825], [6.744, 8.748, 4.685], [6.017, 0.204, 8.343], [2.806, 8.576, 7.285], [4.435, 3.112, 3.157], [0.549, 9.084, 6.691], [0.994, 3.67, 0.885], [3.882, 4.071, 6.291], [4.994, 2.518, 8.238], [2.821, 2.382, 0.007], [5.007, 2.109, 5.065], [2.423, 2.256, 2.455], [6.416, 1.381, 1.359], [5.918, 5.355, 5.292], [8.918, 0.574, 8.728], [2.891, 1.918, 6.785], [7.976, 6.337, 0.749], [0.707, 7.629, 8.804], [3.938, 0.351, 5.402], [7.376, 6.472, 3.738], [4.554, 8.303, 4.684], [2.938, 6.11, 7.014], [6.013, 1.451, 6.245], [4.617, 7.45, 8.412], [2.28, 3.126, 4.86], [2.198, 7.256, 3.634], [6.805, 3.907, 3.627], [4.778, 1.765, 1.428], [4.465, 0.763, 3.866], [7.804, 6.664, 5.925]], "C": [[5.262, 7.136, 0.5], [0.873, 4.994, 4.535], [7.886, 2.879, 9.004], [7.998, 3.124, 5.942], [8.506, 1.944, 8.166], [1.68, 4.395, 5.462], [1.02, 7.698, 6.028], [8.362, 1.876, 3.81], [6.023, 4.822, 1.232], [3.78, 7.078, 3.898], [0.225, 7.48, 2.02], [4.127, 6.582, 1.41], [0.036, 8.799, 2.654], [8.636, 6.355, 2.824], [8.109, 1.643, 2.348], [5.655, 9.045, 3.639], [1.713, 7.079, 2.197], [2.248, 7.519, 9.27], [7.533, 4.232, 8.392], [5.45, 8.222, 2.491], [8.649, 2.08, 6.703], [7.18, 4.129, 1.992], [9.123, 0.898, 4.577], [3.842, 1.69, 2.667], [7.895, 3.028, 4.505], [4.981, 4.991, 8.117], [6.225, 4.937, 8.969], [8.852, 7.626, 0.664], [2.64, 6.9, 1.179], [4.446, 7.25, 2.646], [9.183, 6.845, 6.604], [8.589, 0.404, 1.893], [0.336, 8.97, 3.966], [9.258, 1.023, 5.975], [5.82, 8.301, 1.185], [0.996, 7.764, 4.545], [6.444, 6.134, 0.533], [8.199, 9.066, 0.617], [8.455, 5.126, 1.876], [6.631, 0.045, 0.526]], "N": [[3.962, 4.515, 2.943], [1.961, 2.622, 1.121], [4.24, 2.233, 0.174], [2.321, 2.573, 7.922], [2.374, 4.763, 6.698], [2.352, 7.353, 6.617], [0.132, 6.402, 7.825], [4.215, 6.082, 7.824], [0.905, 4.357, 8.879], [7.386, 7.483, 4.788], [0.362, 4.288, 2.002], [3.215, 8.206, 8.628], [5.796, 1.522, 7.684], [6.656, 0.231, 5.892], [3.486, 2.754, 5.664], [6.948, 5.575, 6.314], [1.738, 2.852, 3.571], [0.539, 8.963, 8.084], [4.701, 3.832, 7.526], [4.528, 5.041, 5.38], [3.075, 0.533, 6.548], [5.479, 8.358, 7.608], [6.491, 5.394, 3.972], [5.548, 2.983, 3.982]]}}, "structure_relaxed_by_dft": {"cubic_cell_side_angstrom": 9.28, "positions_angstrom": {"B": [[1.796, 3.907, 7.843], [5.535, 8.606, 6.238], [4.049, 5.44, 4.052], [8.97, 5.129, 8.53], [4.611, 5.111, 1.814], [0.367, 6.329, 4.026], [0.843, 3.975, 3.313], [7.641, 2.782, 1.303], [7.479, 4.287, 6.839], [6.739, 8.763, 4.686], [6.004, 0.215, 8.343], [2.852, 8.581, 7.279], [4.459, 3.108, 3.144], [0.569, 9.088, 6.685], [0.961, 3.637, 0.877], [3.885, 4.082, 6.29], [4.987, 2.534, 8.25], [2.801, 2.358, 0.016], [5.017, 2.138, 5.073], [2.41, 2.234, 2.447], [6.423, 1.39, 1.348], [5.919, 5.366, 5.284], [8.913, 0.565, 8.715], [2.927, 1.933, 6.787], [7.976, 6.341, 0.795], [0.718, 7.634, 8.792], [3.898, 0.358, 5.375], [7.359, 6.496, 3.727], [4.512, 8.291, 4.695], [2.948, 6.113, 7.007], [6.018, 1.49, 6.256], [4.613, 7.454, 8.43], [2.282, 3.134, 4.851], [2.178, 7.199, 3.641], [6.807, 3.916, 3.622], [4.782, 1.783, 1.425], [4.481, 0.776, 3.856], [7.795, 6.647, 5.951]], "C": [[5.258, 7.135, 0.515], [0.86, 5.01, 4.528], [7.873, 2.868, 9.018], [8.016, 3.132, 5.946], [8.511, 1.939, 8.159], [1.669, 4.396, 5.45], [1.046, 7.706, 6.027], [8.35, 1.879, 3.805], [6.04, 4.819, 1.243], [3.767, 7.068, 3.895], [0.227, 7.478, 2.01], [4.125, 6.562, 1.411], [0.054, 8.808, 2.636], [8.602, 6.374, 2.797], [8.082, 1.632, 2.349], [5.648, 9.042, 3.657], [1.698, 7.02, 2.186], [2.255, 7.546, 9.28], [7.517, 4.226, 8.406], [5.435, 8.224, 2.502], [8.658, 2.087, 6.705], [7.204, 4.147, 1.999], [9.105, 0.895, 4.573], [3.83, 1.672, 2.657], [7.894, 3.045, 4.499], [4.994, 5.002, 8.122], [6.242, 4.964, 8.977], [8.867, 7.623, 0.64], [2.632, 6.87, 1.168], [4.429, 7.257, 2.644], [9.214, 6.822, 6.621], [8.586, 0.402, 1.884], [0.345, 8.98, 3.956], [9.252, 1.019, 5.97], [5.821, 8.295, 1.201], [1.005, 7.779, 4.534], [6.442, 6.152, 0.544], [8.193, 9.062, 0.603], [8.453, 5.119, 1.884], [6.629, 0.051, 0.532]], "N": [[3.966, 4.497, 2.922], [1.923, 2.583, 1.116], [4.219, 2.251, 0.183], [2.337, 2.57, 7.922], [2.361, 4.766, 6.703], [2.382, 7.363, 6.607], [0.136, 6.418, 7.853], [4.21, 6.083, 7.843], [0.885, 4.332, 8.859], [7.398, 7.489, 4.813], [0.359, 4.282, 2.001], [3.224, 8.225, 8.639], [5.789, 1.537, 7.698], [6.651, 0.23, 5.918], [3.495, 2.766, 5.658], [6.952, 5.557, 6.32], [1.735, 2.845, 3.57], [0.553, 8.966, 8.081], [4.71, 3.845, 7.534], [4.521, 5.068, 5.376], [3.085, 0.542, 6.543], [5.477, 8.35, 7.622], [6.486, 5.411, 3.966], [5.575, 2.965, 3.959]]}}, "run_times": ["melt and quenches on learned NEPs in LAMMPS, and an anneal on PET-MAD-S 1.6, 6 runs (98 to 102 atoms): 2,907 to 8,451 s each on 4 vCPUs (AMD EPYC, Intel Xeon).", "r²SCAN+rVV10 relaxation in VASP, 5 runs (98 to 102 atoms): 489 to 882 s each on 16 vCPUs (AMD EPYC).", "r²SCAN response to a field in VASP (98 atoms): 1,289 s on 16 vCPUs (AMD EPYC).", "r²SCAN+rVV10 force constants in VASP (98 atoms): 905 s on 16 vCPUs (AMD EPYC).", "r²SCAN+rVV10 elastic constants in VASP, 5 runs (98 to 102 atoms): 480 to 1,002 s each on 16 vCPUs (AMD EPYC, Intel Xeon).", "HSE06 levels in VASP, 3 runs (98 to 102 atoms): 56 to 70 s each on 16 vCPUs (AMD EPYC).", "r²SCAN optical spectrum in VASP, 3 runs (98 to 102 atoms): 173 to 295 s each on 16 vCPUs (AMD EPYC, Intel Xeon).", "r²SCAN response to a field in VASP, with no result, 2 runs: 41 to 3,750 s each on 16 vCPUs (AMD EPYC)."]}